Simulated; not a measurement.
{"formula": "C20H16Br2CuN8O8", "space_group": "P-1", "property": "band gap", "method": {"name": "HSE06, without phonons or spin–orbit coupling", "program": "dft", "known_error": "In our tests on nine magnetic oxides of copper, HSE06's gap was always wider than the measured one, by 1.4 eV on average."}, "notes": ["The least direct gap is taken within one spin.", "HSE06's band edges were sought on its k-mesh, at points where the ground state's bands lie at or near their edges, and where its own levels pointed to a narrower gap. So a place that symmetry doesn't fix is usually taken from those bands, and is only rough.", "Excitations within a partly filled d shell can absorb light far below this gap.", "Coordinates of k are in the reciprocal axes of the conventional cell.", "The remaining notes are on the crystal's structure and ground state.", "r²SCAN+rVV10 can choose the wrong magnetic order, or give one to a crystal that really has none."], "caution": "The crystal's structure or ground state is in some doubt; see the notes after the results.", "structure": {"cell": {"a": 7.076, "b": 8.328, "c": 9.736, "alpha": 81.77, "beta": 82.57, "gamma": 88.56}, "sites": [["Cu", "1a", 0, 0, 0], ["C", "2i", 0.001, 0.3635, 0.708], ["C", "2i", 0.0833, 0.6542, 0.4044], ["C", "2i", 0.121, 0.0679, 0.2965], ["C", "2i", 0.178, 0.2661, 0.7429], ["C", "2i", 0.2661, 0.586, 0.4411], ["C", "2i", 0.2779, 0.0204, 0.3616], ["C", "2i", 0.291, 0.7724, 0.8463], ["C", "2i", 0.3013, 0.9273, 0.1613], ["C", "2i", 0.3462, 0.8477, 0.0404], ["C", "2i", 0.4609, 0.7034, 0.8778], ["O", "2i", 0.1987, 0.2382, 0.8705], ["O", "2i", 0.2838, 0.2185, 0.6434], ["O", "2i", 0.3071, 0.6272, 0.5599], ["O", "2i", 0.3735, 0.5031, 0.3695], ["N", "2i", 0.1367, 0.0098, 0.171], ["N", "2i", 0.2205, 0.8623, 0.9481], ["N", "2i", 0.3908, 0.9313, 0.2744], ["N", "2i", 0.4932, 0.7528, 0.0009], ["H", "2i", 0.0104, 0.7333, 0.4736], ["H", "2i", 0.0008, 0.139, 0.3329], ["H", "2i", 0.2191, 0.76, 0.7579], ["H", "2i", 0.3174, 0.0459, 0.4596], ["H", "2i", 0.4334, 0.5768, 0.5815], ["H", "2i", 0.3852, 0.2628, 0.9487], ["H", "2i", 0.4405, 0.3729, 0.1775], ["H", "2i", 0.5205, 0.8756, 0.2959], ["Br", "2i", 0.0877, 0.4989, 0.1608]], "relaxed_in": "r²SCAN+rVV10", "starting_structure": "a measured one from the Crystallography Open Database"}, "values": {"band_gap_eV": 2.96, "gap_type": "between opposite spins", "valence_top_at": "zone-boundary point k = (0, 0, 0.5)", "conduction_bottom_at": "zone-boundary point k = (0.5, 0, 0.5)", "least_direct_gap_eV": 3.02, "least_direct_gap_at": "near k = (0.33, 0, −0.17)", "sizes_of_the_largest_moments_within_atomic_spheres_μB": {"Cu": 0.74}}, "ground_state": {"method": "r²SCAN+rVV10", "program": "dft", "energy_above_hull_meV_per_atom": 239, "band_gap_eV": 1.6, "magnetic_order": "ferromagnetic", "kind_of_order_is_decided_in_this_method": false}, "notes_on_the_results": {"notes": ["The valence top is in the minority spin, and the conduction bottom in the other.", "The remaining notes are on the crystal's structure and ground state.", "Its volume ends 6% smaller than in the measured structure from which it began. The calculation leaves out thermal and zero-point expansion.", "The magnetic order is undecided, since the lowest states are too close to rank with confidence. The spins lie 7.1 Å or more apart and hardly couple, so they would be paramagnetic at all but the lowest temperatures."]}, "run_times": {"this_property": ["HSE06 single point with band energies (55 atoms, 18 k-points, bands at 7 k-points, spin-polarised): 61 s on 32 vCPUs (AMD EPYC)."]}}